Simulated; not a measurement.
{"formula": "Ca2La2N3", "space_group": "C2/m", "property": "band gap", "method": {"name": "HSE06, without phonons or spin–orbit coupling", "program": "dft", "known_error": "We have no test on such magnets, and in our tests on 44 magnetic insulators of 3d metals HSE06 missed the measured gap by 0.7 eV on average."}, "notes": ["Whether the gap is direct is judged in the zone of the magnetic cell, which is twice as large as the crystal's primitive cell and folds its bands.", "The remaining notes are on the crystal's structure and ground state.", "r²SCAN can choose the wrong magnetic order, or give one to a crystal that really has none."], "values": {"band_gap_eV": 0.65, "gap_type": "indirect", "least_direct_gap_eV": 0.73}, "structure": {"cell": {"a": 12.469, "b": 3.709, "c": 6.281, "beta": 103.13}, "sites": [["Ca", "4i", 0.147, 0, 0.3592], ["La", "4i", 0.3768, 0, 0.1158], ["N", "2a", 0, 0, 0], ["N", "4i", 0.2487, 0, 0.7602]], "relaxed_in": "r²SCAN", "starting_structure": "a calculated one from the Alexandria database"}, "ground_state": {"method": "r²SCAN", "program": "dft", "energy_above_hull_meV_per_atom": 18, "band_gap_eV": 0.38, "magnetic_order": "antiferromagnetic"}, "notes_on_the_results": {"notes": ["The remaining notes are on the crystal's structure and ground state.", "Each spin is spread over several atoms or lies between them. The spin density's absolute value adds up to 0.74 μB per formula unit, and the moments within atomic spheres, without their signs, to 0.07. The state that counts as parallel spins has a net moment of 0.94 μB per formula unit."]}, "run_times": {"this_property": ["HSE06 single point with band energies (14 atoms, 36 k-points, bands at 6 k-points, spin-polarised): 1.7 min on 16 vCPUs (Intel Xeon)."]}}